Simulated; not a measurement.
{"formula": "Hg3ZrS2Cl6", "space_group": "P2_1/c", "property": "surface energy and band edges", "of": {"face": "(1 0 0)", "terminations": ["SCl0.5 (out of SCl), with 3 Hg at 1.09 Å beneath it as cut", "0.5 Cl (out of SCl), with Cl at 1.18 Å, Cl at 1.28 Å, Zr at 2.13 Å, Cl at 2.99 Å, Cl at 3.09 Å, SCl at 4.30 Å and 3 Hg at 5.40 Å beneath it as cut"]}, "method": {"name": "r²SCAN+rVV10 on a slab", "program": "dft"}, "notes": ["The cut shares one plane's atoms unevenly between the two sides, and a face that ends in a whole plane can have very different values.", "The slab's two sides differ, so its energy and stress are their means, and any pair of numbers is in the order of the terminations.", "The slab is bare and stoichiometric. A learned potential (PET-OMat) chose its cut.", "The values leave out spin–orbit coupling.", "The remaining notes are on the crystal's structure and ground state.", "The gap of a halide in r²SCAN+rVV10 is typically 25 to 35% too narrow, by our tests."], "caution": "Some of these results are doubtful; see the notes after them.", "values": {"mean_surface_energy_J_per_m2": null, "ionisation_energy_eV": null, "electron_affinity_eV": null}, "structure": {"cell": {"a": 6.546, "b": 7.337, "c": 12.95, "beta": 92.29}, "sites": [["Hg", "2a", 0, 0, 0], ["Hg", "4e", 0.0081, 0.1971, 0.2631], ["Zr", "2d", 0.5, 0, 0.5], ["S", "4e", 0.1633, 0.5435, 0.6688], ["Cl", "4e", 0.1738, 0.6432, 0.9397], ["Cl", "4e", 0.3544, 0.0548, 0.6702], ["Cl", "4e", 0.3697, 0.2049, 0.9342]], "relaxed_in": "r²SCAN+rVV10", "starting_structure": "a measured one from the Crystallography Open Database", "slab": {"atoms": 72, "thickness_A": 19.6, "surface_cell": {"a": 7.34, "b": 12.95, "gamma": 90.0}}}, "ground_state": {"method": "r²SCAN+rVV10", "program": "dft", "energy_above_hull_meV_per_atom": 0, "magnetic_order": "none"}, "notes_on_the_results": {"notes": ["As cut, the slab has an electric field inside, from a polar cut or from charge that passes between its sides, and it wasn't relaxed. Another termination of this face needn't have one. Such a field tilts a slab's levels, and makes its energy depend on its thickness. So its figures are unreliable, and none is given as a value.", "The cut breaks 1.1 Zr–Cl (2.48 Å) bonds per nm², besides 10.5 Hg–Cl (2.97 to 3.26 Å) contacts, for the two new faces together."], "on_the_method": {"known_error": "None applies, since it gives no value."}}, "run_times": {"this_property": ["The learned potential PET-OMat, first guess at the structure, which DFT may not use (24 atoms): 13 s on 4 vCPUs (AMD EPYC).", "The learned potential PET-OMat, screening and relaxations of candidate slabs, 3 runs (at most 128 atoms): from 1.7 min (1 face) to 9.4 min (14 faces) on 16 vCPUs (AMD EPYC), summing to 13 min.", "r²SCAN+rVV10 relaxation in a fixed cell, 6 runs (cell with vacuum): from 23 s (24 atoms, 9 k-points, 7 steps) to 2.5 min (120 atoms, 4 k-points, 8 steps) on 16 vCPUs (Intel Xeon), summing to 7.9 min.", "r²SCAN+rVV10 single point, 15 runs: from 11 s (24 atoms, 24 k-points) to 8.7 min (72 atoms, 40 k-points, cell with vacuum) on 16 vCPUs (Intel Xeon), summing to 21 min.", "r²SCAN+rVV10 single point (24 atoms, 4 k-points, cell with vacuum): 20 s on 4 vCPUs (Intel Xeon).", "r²SCAN+rVV10 single point with band energies, 3 runs (cell with vacuum): from 63 s (48 atoms, 12 k-points, bands at 16 k-points) to 5.7 min (120 atoms, 6 k-points, bands at 14 k-points) on 16 vCPUs (Intel Xeon), summing to 8.3 min.", "r²SCAN+rVV10 single point with band energies, 2 runs (24 atoms, bands at 1 k-point): 19 s (8 k-points) and 20 s (18 k-points) on 4 vCPUs (Intel Xeon).", "HSE06 single point with band energies (24 atoms, 8 k-points, bands at 5 k-points): 44 s on 16 vCPUs (Intel Xeon).", "HSE06 single point, 3 runs (cell with vacuum): from 30 s (24 atoms, 4 k-points) to 2.4 min (72 atoms, 2 k-points) on 16 vCPUs (Intel Xeon), summing to 4.0 min.", "Together these used 15 vCPU-hours.", "These runs were for 4 cuts of its faces together."]}}